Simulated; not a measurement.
{"formula": "Li2TlPdBr6", "space_group": "P-1", "property": "relaxed structure and formation energy", "method": {"name": "r²SCAN+rVV10", "program": "our DFT code"}, "notes": ["The values with spin–orbit coupling rest on a further run, with no atom moved and the spins started along c. All the others leave it out. In our tests on six compounds, our DFT code and VASP differed by 0.01 eV per atom on average in the coupling's effect on the formation energy.", "The hull is built from a list of measured and predicted phases of these elements, in the same method. Most of those were relaxed by a learned potential and then loosely by DFT, which in a few left the potential's cell as it was.", "In our tests the cohesive energies of 22 transition metals missed by 0.4 eV per atom on average, and a compound carries its elements' errors in proportion.", "Without spin–orbit coupling, which lowers free atoms of Tl, Pb, Bi and Po, the cohesive energy is too high.", "A label such as Br1 counts that element's sites, in the structure's order.", "The formation energy is relative to bcc Li, hcp Tl, fcc Pd (ferromagnetic in r²SCAN+rVV10, unlike the real metal; the moments lower that metal by about 10 meV per Pd atom) and solid Br₂.", "Our list of phases has no other structure of this formula, so none was compared.", "Its gap is called direct or indirect in the zone of the magnetic cell, which is twice as large as the crystal's primitive cell and folds its bands.", "Without a U, the gap in r²SCAN+rVV10 of a compound with moments on an open d shell can be several times too narrow.", "r²SCAN+rVV10 can choose the wrong magnetic order, or give one to a crystal that really has none."], "values": {"formation_energy_eV_per_atom": -0.987, "energy_above_hull_meV_per_atom": 61, "cohesive_energy_eV_per_atom": 2.88, "band_gap_eV": 0.39, "gap_is_direct": false, "least_direct_gap_eV": 0.51, "density_g_per_cm3": 4.71, "volume_Å3_per_atom": 28.38, "magnetic_order": "antiferromagnetic", "kind_of_order_is_decided_in_this_method": true, "net_moment_μB_per_formula_unit": 0.0, "formation_energy_with_spin_orbit_eV_per_atom": -0.968, "band_gap_with_spin_orbit_eV": 0.37, "dimensions_of_bonding": 3, "is_polar": false, "nearest_neighbours_Å": {"Pd–Br": 2.49, "Li–Br": 2.61, "Tl–Br": 3.2}, "neighbours": {"Li": "6 Br at 2.61 to 2.90 Å [LiBr₆ octahedron, uneven bonds, angles 81 to 95°]", "Tl": "6 Br (2 at 3.20, 2 at 3.21 and 2 at 3.28 Å) [TlBr₆ octahedron, angles 74 to 106°]", "Pd": "6 Br (4 at 2.49 and 2 at 2.73 Å) [PdBr₆ octahedron]", "Br1": "1 Pd at 2.49 Å, 2 Li at 2.65 and 2.90 Å and 1 Tl at 3.21 Å", "Br2": "1 Pd at 2.49 Å, 2 Li at 2.70 and 2.78 Å and 1 Tl at 3.28 Å", "Br3": "2 Li at 2.61 and 2.66 Å, 1 Pd at 2.73 Å and 1 Tl at 3.20 Å"}, "shortest_distances_of_other_pairs_Å": {"Li–Li": 3.55, "Li–Pd": 3.78, "Li–Tl": 3.79}, "lowest_mixture_of_other_formulas": [{"formula": "Tl2PdBr6", "space_group": "Fm-3m", "share_of_atoms": 0.45, "formation_energy_eV_per_atom": -0.652, "structure_is_from": "Alexandria"}, {"formula": "LiBr", "space_group": "Fm-3m", "share_of_atoms": 0.4, "formation_energy_eV_per_atom": -1.736, "structure_is_from": "the Materials Project"}, {"formula": "PdBr2", "space_group": "P2_1/c", "share_of_atoms": 0.15, "formation_energy_eV_per_atom": -0.4, "structure_is_by_analogy": true}], "energy_above_that_mixture_meV_per_atom": 61}, "structure": {"cell": {"a": 6.522, "b": 6.572, "c": 8.237, "alpha": 89.96, "beta": 68.01, "gamma": 62.44}, "sites": [["Li", "2i", 0.3518, 0.8338, 0.4939], ["Tl", "1a", 0, 0, 0], ["Pd", "1g", 0, 0.5, 0.5], ["Br", "2i", 0.1365, 0.7466, 0.3079], ["Br", "2i", 0.1925, 0.5527, 0.6959], ["Br", "2i", 0.4517, 0.1108, 0.2906]], "relaxed_in": "r²SCAN+rVV10", "before_relaxation": {"source": "a calculated one from the Alexandria database", "space_group": "P-1", "cell": {"a": 6.651, "b": 6.668, "c": 8.527, "alpha": 89.18, "beta": 67.41, "gamma": 62.84}, "sites": [["Li", "2i", 0.3563, 0.8299, 0.4907], ["Tl", "1a", 0, 0, 0], ["Pd", "1g", 0, 0.5, 0.5], ["Br", "2i", 0.132, 0.7516, 0.3134], ["Br", "2i", 0.189, 0.5555, 0.6896], ["Br", "2i", 0.4539, 0.1162, 0.2978]]}}, "notes_on_the_results": {"notes": ["DFT reaches this structure both by itself and after a learned potential has taken the relaxation's first steps. No distortion of lower symmetry was looked for, except any that an order of spins or orbitals brings, so the crystal may be unstable against one.", "Through its 6 Br, Li shares a face with 1 Tl, edges with 3 Li and 3 Pd, and corners with 3 Tl. Through its 6 Br, Tl shares faces with 2 Li, and corners with 6 Li and 6 Pd. Through its 6 Br, Pd shares edges with 6 Li, and corners with 6 Tl.", "Spin–orbit coupling changes the gap by at most a third, and on average narrows the direct gaps by under a third of the least one, so the bands are taken not to be inverted by it."], "on_the_method": {"known_error": "On compounds with a large volume per atom in our tests, it missed measured formation enthalpies by 0.06 eV per atom and volumes by 1.7% on average. Its competing phases and elements may have used any of our builds. Put on one zero, their energies agreed within 0.13 meV per atom in nine of ten, but about one magnetic run in fifty ended in another state."}}, "run_times": {"relaxation_and_ground_state": ["The learned potential PET-MAD, first guess at the structure, which DFT may not use (10 atoms): 9 s on 4 vCPUs (AMD EPYC).", "Our DFT code, r²SCAN+rVV10 single point, 17 runs: from 8 s (10 atoms, 48 k-points, spin-polarised) to 35 s (10 atoms, 120 k-points, spin-polarised, light settings) on 16 vCPUs (Intel Xeon), summing to 5.0 min.", "Our DFT code, r²SCAN+rVV10 relaxation, 6 runs (spin-polarised): from 9 s (10 atoms, 60 k-points, 2 steps) to 2.6 min (20 atoms, 180 k-points, 6 steps) on 16 vCPUs (Intel Xeon), summing to 5.2 min.", "Our DFT code, r²SCAN+rVV10 single point with band energies, 4 runs (20 atoms, spin-polarised): from 15 s (24 k-points, bands at 14 k-points) to 4.3 min (180 k-points, bands at 140 k-points) on 16 vCPUs, summing to 7.8 min.", "Our DFT code, r²SCAN+rVV10+SOC single point with band energies, 2 runs (20 atoms, 24 k-points): 27 s (with a search for the band edges over many further k-points) and 64 s (bands at 14 k-points) on 16 vCPUs (AMD EPYC).", "Together these used 5.2 vCPU-hours."]}}